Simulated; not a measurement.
{"material": "amorphous Si₀.₉Al₀.₁O₁.₉₅ on SiGe₃", "family": "amorphous insulators on silicon, germanium and other cubic channels", "design": {"channel": "SiGe3", "host": "Si", "guest": "Al", "share": 0.1, "nitrogen": 0}, "what": "one periodic stack of amorphous Si₀.₉Al₀.₁O₁.₉₅ and SiGe₃(001), with two interfaces", "formula": "Al4Ge64O102Si64", "method": "A stack is periodic, with two abrupt interfaces on SiGe₃(001), and has no native oxide, interlayer, hydrogen or fixed charge. The insulator has just enough extra anions to take the electrons of the faces' cut bonds. The channel is an unstrained, ordered cell of eight atoms, and not a random alloy. The insulator was melted and quenched between the faces by the learned potential PET-MAD, with every mass set to 25 u, under restraints that keep the channel whole, its back bonds free of anions, the anions apart and the film unpolarised. Then r²SCAN relaxed it for up to about eight steps at one k-point, with the channel's inner planes held, and lined up the two sides by the potentials at their atoms. The insulator's edges are medians over 6 cells of the glass alone, which PET-MAD quenched and r²SCAN relaxed. They are from PBE0 with 1/ε∞ of exact exchange, in one snapshot of PET-MAD's zero-point and 300 K vibrations. The channel's edges are HSE06's at r²SCAN's lattice, with the valence edge raised as spin–orbit coupling raises r²SCAN's. The code is our DFT code, but for the channel's lattice and spin–orbit shift and the glass's ε∞, which are VASP's.", "check_against_measurements": {"summary": "This method failed its check, against internal photoemission from one group on 12 channels and photoemission from seven groups on silicon. Between channels, a change in the insulator's conduction edge over the channel's valence edge was 0.68 eV off (root mean square), where 0.5 was allowed and predicting no change gives 0.70. A change of insulator was 0.69 eV off for electrons, against 0.64, and 0.87 for holes, against 0.92. Without silica, both were about twice as far off as predicting no change. Against internal photoemission, the conduction edges of insulators other than silica lay 0.5 eV too low on silicon, on average, and 0.5 eV too high on germanium. Barriers for holes were 0.7 eV too high on average, and Al₂O₃'s and HfO₂'s on silicon 0.9 to 2.3 eV too high. Nine of the alloy channels weren't compared, SiGe among them. The channel's gap, which the barrier for electrons subtracts, is unchecked, as are the density, the permittivity and the bonds.", "properties": {}}, "caveats": ["The potential feels no long-range field, and it sets where the ions near the interface end up, and so the interface's dipole. Melting eight pairs again in r²SCAN moved their mean barriers by up to 0.7 eV, and the standard errors leave that out.", "A stack has a gap if r²SCAN gives it over 0.3 eV at its one k-point. The others are averaged in, and the mean is unsound if they are the majority.", "By our own rule, a cell is partly crystallised if its cations' strongest Bragg peak is over half a perfect crystal's. Glassy ones have 0.15 to 0.4 of it, and some lie between.", "The hybrid's gaps of these glasses can miss those of real films by about 2 eV either way. Silica's is 9.9 eV against a measured 8.9 (Afanas'ev and Stesmans, 2000)."], "this_stack": {"electron_barrier_ev": 4.087, "hole_barrier_ev": 4.414, "r2scan_gap_at_one_k_point_ev": 0.279}, "mean_of_all_stacks": {"electron_barrier_ev": 4.417, "hole_barrier_ev": 4.084, "percent_with_a_gap": 60.0}, "partly_crystallised": false, "strongest_bragg_peak_of_the_cations": 0.19, "mean_atom_of_the_channel_faces": {"bonds_to_insulator_anions": 1.875, "bonds_to_insulator_cations": 0.0, "bonds_along_the_face": 0.25, "share_with_under_four_bonds": 0.0}, "largest_force_left_ev_angstrom": 0.143, "quench_ps": 13.8, "structure_from_learned_potential": {"lattice_angstrom": [[11.229, 0.0, 0.0], [0.0, 11.229, 0.0], [0.0, 0.0, 31.32]], "sites_fractional": [["Ge", 0.9888, 0.985, 0.4493], ["Ge", 0.2863, 0.3346, 0.443], ["Ge", 0.008, 0.504, 0.4358], ["Ge", 0.2033, 0.7211, 0.4455], ["Ge", 0.581, 0.0246, 0.4613], ["Ge", 0.7847, 0.3063, 0.4582], ["Ge", 0.4739, 0.4642, 0.443], ["Ge", 0.7662, 0.7718, 0.4465], ["Ge", 0.3533, 0.1377, 0.4133], ["Ge", 0.3722, 0.6282, 0.4054], ["Ge", 0.8738, 0.1421, 0.4112], ["Ge", 0.8639, 0.6246, 0.4001], ["Si", 0.1377, 0.3889, 0.3927], ["Si", 0.1219, 0.8775, 0.4018], ["Si", 0.6351, 0.3744, 0.4049], ["Si", 0.6302, 0.8899, 0.4032], ["Si", 0.2502, 1.0, 0.3615], ["Si", 0.2599, 0.5123, 0.3545], ["Si", 0.7564, 0.0103, 0.3608], ["Si", 0.7436, 0.4979, 0.3579], ["Ge", 0.0039, 0.2496, 0.3599], ["Ge", 0.9974, 0.7523, 0.3582], ["Ge", 0.5041, 0.244, 0.3634], ["Ge", 0.5024, 0.7571, 0.3616], ["Ge", 0.1264, 0.1236, 0.3137], ["Ge", 0.3736, 0.3764, 0.3137], ["Ge", 0.1264, 0.6236, 0.3137], ["Ge", 0.3736, 0.8764, 0.3137], ["Ge", 0.6264, 0.1236, 0.3137], ["Ge", 0.8736, 0.3764, 0.3137], ["Ge", 0.6264, 0.6236, 0.3137], ["Ge", 0.8736, 0.8764, 0.3137], ["Ge", 0.0014, 0.9986, 0.2679], ["Ge", 0.2486, 0.2514, 0.2679], ["Ge", 0.0014, 0.4986, 0.2679], ["Ge", 0.2486, 0.7514, 0.2679], ["Ge", 0.5014, 0.9986, 0.2679], ["Ge", 0.7486, 0.2514, 0.2679], ["Ge", 0.5014, 0.4986, 0.2679], ["Ge", 0.7486, 0.7514, 0.2679], ["Ge", 0.3736, 0.1236, 0.2231], ["Ge", 0.3736, 0.6236, 0.2231], ["Ge", 0.8736, 0.1236, 0.2231], ["Ge", 0.8736, 0.6236, 0.2231], ["Si", 0.1264, 0.3764, 0.2231], ["Si", 0.1264, 0.8764, 0.2231], ["Si", 0.6264, 0.3764, 0.2231], ["Si", 0.6264, 0.8764, 0.2231], ["Si", 0.2486, 0.9986, 0.1793], ["Si", 0.2486, 0.4986, 0.1793], ["Si", 0.7486, 0.9986, 0.1793], ["Si", 0.7486, 0.4986, 0.1793], ["Ge", 0.0014, 0.2514, 0.1793], ["Ge", 0.0014, 0.7514, 0.1793], ["Ge", 0.5014, 0.2514, 0.1793], ["Ge", 0.5014, 0.7514, 0.1793], ["Ge", 0.1264, 0.1236, 0.1344], ["Ge", 0.3736, 0.3764, 0.1344], ["Ge", 0.1264, 0.6236, 0.1344], ["Ge", 0.3736, 0.8764, 0.1344], ["Ge", 0.6264, 0.1236, 0.1344], ["Ge", 0.8736, 0.3764, 0.1344], ["Ge", 0.6264, 0.6236, 0.1344], ["Ge", 0.8736, 0.8764, 0.1344], ["Ge", 0.0023, 0.9998, 0.0901], ["Ge", 0.2503, 0.2447, 0.0897], ["Ge", 0.0002, 0.4988, 0.087], ["Ge", 0.2491, 0.7553, 0.0863], ["Ge", 0.5154, 0.9881, 0.0884], ["Ge", 0.7461, 0.2554, 0.088], ["Ge", 0.5082, 0.4933, 0.0882], ["Ge", 0.7545, 0.7525, 0.0873], ["Ge", 0.3879, 0.1163, 0.0497], ["Ge", 0.3817, 0.6217, 0.0457], ["Ge", 0.8437, 0.0946, 0.0506], ["Ge", 0.8764, 0.6287, 0.04], ["Si", 0.1174, 0.3609, 0.046], ["Si", 0.1328, 0.8947, 0.0426], ["Si", 0.638, 0.3843, 0.0374], ["Si", 0.6479, 0.8815, 0.0383], ["Si", 0.273, 0.0124, 0.9994], ["Si", 0.2735, 0.4644, 0.0111], ["Si", 0.7584, 0.95, 0.9718], ["Si", 0.7229, 0.5471, 0.9933], ["Ge", 0.9605, 0.2321, 0.0086], ["Ge", 0.9921, 0.7831, 0.9993], ["Ge", 0.4856, 0.2583, 0.0026], ["Ge", 0.5572, 0.7004, 0.0061], ["Si", 0.7733, 0.5349, 0.8061], ["O", 0.4875, 0.5173, 0.7632], ["O", 0.3758, 0.3721, 0.9976], ["O", 0.4248, 0.2453, 0.6133], ["O", 0.0322, 0.2832, 0.6241], ["Si", 0.0859, 0.7834, 0.5909], ["O", 0.6057, 0.0874, 0.8898], ["O", 0.1484, 0.7329, 0.7162], ["Si", 0.0503, 0.8015, 0.6863], ["O", 0.8199, 0.535, 0.8559], ["Si", 0.3427, 0.3541, 0.8569], ["O", 0.9423, 0.0106, 0.7469], ["Si", 0.5923, 0.7936, 0.9104], ["O", 0.1684, 0.0887, 0.7462], ["O", 0.3677, 0.9165, 0.6365], ["O", 0.1653, 0.1043, 0.8993], ["O", 0.1753, 0.8974, 0.5912], ["O", 0.8309, 0.2711, 0.7255], ["O", 0.0274, 0.0004, 0.5038], ["O", 0.5555, 0.9342, 0.6821], ["Si", 0.7013, 0.8784, 0.5324], ["Si", 0.5523, 0.2148, 0.9061], ["Al", 0.8358, 0.9166, 0.7249], ["Si", 0.5714, 0.4043, 0.7724], ["O", 0.6271, 0.2914, 0.5794], ["O", 0.4422, 0.4413, 0.5711], ["O", 0.8874, 0.8949, 0.9822], ["O", 0.5919, 0.9543, 0.5117], ["O", 0.0455, 0.2582, 0.5407], ["O", 0.6378, 0.3847, 0.7268], ["O", 0.5073, 0.74, 0.953], ["O", 0.7813, 0.0917, 0.8332], ["O", 0.9134, 0.8006, 0.7008], ["O", 0.768, 0.0418, 0.6892], ["O", 0.0109, 0.3899, 0.7038], ["Si", 0.9529, 0.9675, 0.547], ["O", 0.3326, 0.9181, 0.9684], ["O", 0.2072, 0.2821, 0.6825], ["Si", 0.5182, 0.1424, 0.7757], ["O", 0.8808, 0.201, 0.8976], ["Si", 0.2705, 0.7046, 0.5367], ["O", 0.3599, 0.7733, 0.569], ["O", 0.6443, 0.2121, 0.6739], ["O", 0.277, 0.8848, 0.7644], ["O", 0.6766, 0.882, 0.8428], ["O", 0.9204, 0.3998, 0.4636], ["Si", 0.1855, 0.4524, 0.9235], ["O", 0.6877, 0.8774, 0.9356], ["O", 0.7265, 0.8757, 0.7601], ["O", 0.791, 0.4436, 0.5916], ["O", 0.2457, 0.1567, 0.514], ["Si", 0.7531, 0.8072, 0.8039], ["O", 0.6677, 0.8305, 0.5797], ["O", 0.4997, 0.2839, 0.7851], ["O", 0.8164, 0.4779, 0.6785], ["O", 0.8731, 0.7228, 0.9042], ["O", 0.3209, 0.4451, 0.6433], ["Si", 0.1642, 0.1389, 0.8487], ["O", 0.6686, 0.4344, 0.8078], ["O", 0.1002, 0.6106, 0.464], ["O", 0.6466, 0.1605, 0.456], ["O", 0.2742, 0.7085, 0.9175], ["Si", 0.5301, 0.1896, 0.5829], ["O", 0.8506, 0.305, 0.975], ["O", 0.0588, 0.7417, 0.6388], ["O", 0.2807, 0.4553, 0.7322], ["O", 0.9714, 0.8333, 0.5654], ["O", 0.2445, 0.7867, 0.4949], ["Si", 0.5753, 0.3432, 0.6827], ["Si", 0.905, 0.0977, 0.8614], ["Al", 0.6296, 0.0453, 0.6561], ["O", 0.2097, 0.5151, 0.9695], ["O", 0.7536, 0.3352, 0.5122], ["Al", 0.9447, 0.8248, 0.8694], ["O", 0.4765, 0.1789, 0.5346], ["O", 0.8111, 0.9718, 0.5367], ["O", 0.0732, 0.7275, 0.9574], ["Si", 0.0651, 0.2817, 0.6747], ["O", 0.5375, 0.4931, 0.4942], ["O", 0.2069, 0.3699, 0.4912], ["Si", 0.7386, 0.1691, 0.7142], ["Si", 0.1363, 0.1783, 0.9417], ["O", 0.4662, 0.2839, 0.8716], ["O", 0.0241, 0.1433, 0.8353], ["O", 0.3842, 0.7714, 0.7036], ["O", 0.519, 0.7377, 0.6372], ["O", 0.0147, 0.1554, 0.6889], ["O", 0.9961, 0.0625, 0.5834], ["O", 0.0178, 0.1389, 0.9672], ["O", 0.6724, 0.2874, 0.9209], ["O", 0.5637, 0.6308, 0.5615], ["Si", 0.8744, 0.4125, 0.7202], ["Si", 0.3093, 0.3795, 0.6898], ["O", 0.3465, 0.5917, 0.521], ["O", 0.3095, 0.4283, 0.8995], ["Si", 0.3725, 0.0918, 0.5183], ["Si", 0.3179, 0.8991, 0.5892], ["Si", 0.2762, 0.7615, 0.7383], ["O", 0.8891, 0.8078, 0.8182], ["O", 0.7173, 0.6657, 0.7975], ["Si", 0.783, 0.6164, 0.8975], ["O", 0.7245, 0.7634, 0.5012], ["O", 0.2385, 0.3307, 0.5742], ["Si", 0.1835, 0.2804, 0.5304], ["Si", 0.3544, 0.3682, 0.6009], ["O", 0.5438, 0.0599, 0.8157], ["O", 0.4397, 0.3177, 0.6956], ["O", 0.7656, 0.5405, 0.9435], ["O", 0.8583, 0.4864, 0.7652], ["Si", 0.6553, 0.0268, 0.8455], ["O", 0.7209, 0.6388, 0.6255], ["O", 0.6078, 0.4388, 0.6468], ["O", 0.4776, 0.857, 0.8905], ["O", 0.8425, 0.2228, 0.5796], ["O", 0.4128, 0.0527, 0.4679], ["Si", 0.6155, 0.7091, 0.6007], ["O", 0.1044, 0.5516, 0.9006], ["O", 0.5846, 0.0728, 0.6048], ["O", 0.2448, 0.0453, 0.8224], ["O", 0.2372, 0.1382, 0.9765], ["O", 0.894, 0.8603, 0.4533], ["O", 0.3614, 0.9952, 0.5549], ["O", 0.3964, 0.0904, 0.7558], ["O", 0.1284, 0.3211, 0.9334], ["Si", 0.7386, 0.4998, 0.6356], ["Si", 0.055, 0.0459, 0.7186], ["O", 0.3012, 0.6559, 0.7728], ["Si", 0.2743, 0.0256, 0.7722], ["O", 0.7583, 0.0915, 0.9612], ["Si", 0.1333, 0.6949, 0.9108], ["Si", 0.3464, 0.5204, 0.7727], ["Si", 0.7561, 0.3268, 0.5631], ["O", 0.3383, 0.4515, 0.8183], ["O", 0.9251, 0.9733, 0.8846], ["Si", 0.7931, 0.2201, 0.9374], ["Si", 0.9831, 0.2064, 0.5839], ["Al", 0.3734, 0.8156, 0.9295], ["O", 0.091, 0.7809, 0.8739], ["O", 0.1495, 0.6768, 0.5635], ["O", 0.235, 0.2644, 0.8447], ["O", 0.0963, 0.9395, 0.6863], ["O", 0.6427, 0.1356, 0.7496], ["O", 0.6495, 0.6744, 0.8905], ["Si", 0.4578, 0.8393, 0.6665], ["O", 0.4816, 0.195, 0.9509], ["Si", 0.475, 0.5418, 0.5372]]}, "structure_after_r2scan": {"lattice_angstrom": [[11.229, 0.0, 0.0], [0.0, 11.229, 0.0], [0.0, 0.0, 31.32]], "sites_fractional": [["Ge", 0.9811, 0.9772, 0.4483], ["Ge", 0.281, 0.3276, 0.4415], ["Ge", 0.0057, 0.4992, 0.434], ["Ge", 0.1995, 0.7169, 0.4435], ["Ge", 0.5714, 0.0122, 0.4587], ["Ge", 0.7835, 0.3064, 0.4561], ["Ge", 0.4652, 0.4584, 0.4416], ["Ge", 0.7615, 0.7665, 0.444], ["Ge", 0.3517, 0.136, 0.4105], ["Ge", 0.3679, 0.6244, 0.4048], ["Ge", 0.868, 0.1369, 0.4125], ["Ge", 0.8613, 0.6205, 0.3992], ["Si", 0.1334, 0.3835, 0.3912], ["Si", 0.119, 0.8764, 0.4016], ["Si", 0.6312, 0.3744, 0.4047], ["Si", 0.6262, 0.8829, 0.4011], ["Si", 0.2485, 0.9973, 0.3607], ["Si", 0.2569, 0.5085, 0.354], ["Si", 0.754, 0.0072, 0.3604], ["Si", 0.7413, 0.495, 0.3569], ["Ge", 0.9988, 0.2449, 0.3595], ["Ge", 0.9952, 0.7502, 0.3578], ["Ge", 0.5035, 0.2432, 0.3627], ["Ge", 0.4986, 0.7517, 0.3602], ["Ge", 0.1264, 0.1236, 0.3137], ["Ge", 0.3736, 0.3764, 0.3137], ["Ge", 0.1264, 0.6236, 0.3137], ["Ge", 0.3736, 0.8764, 0.3137], ["Ge", 0.6264, 0.1236, 0.3137], ["Ge", 0.8736, 0.3764, 0.3137], ["Ge", 0.6264, 0.6236, 0.3137], ["Ge", 0.8736, 0.8764, 0.3137], ["Ge", 0.0014, 0.9986, 0.2679], ["Ge", 0.2486, 0.2514, 0.2679], ["Ge", 0.0014, 0.4986, 0.2679], ["Ge", 0.2486, 0.7514, 0.2679], ["Ge", 0.5014, 0.9986, 0.2679], ["Ge", 0.7486, 0.2514, 0.2679], ["Ge", 0.5014, 0.4986, 0.2679], ["Ge", 0.7486, 0.7514, 0.2679], ["Ge", 0.3736, 0.1236, 0.2231], ["Ge", 0.3736, 0.6236, 0.2231], ["Ge", 0.8736, 0.1236, 0.2231], ["Ge", 0.8736, 0.6236, 0.2231], ["Si", 0.1264, 0.3764, 0.2231], ["Si", 0.1264, 0.8764, 0.2231], ["Si", 0.6264, 0.3764, 0.2231], ["Si", 0.6264, 0.8764, 0.2231], ["Si", 0.2486, 0.9986, 0.1793], ["Si", 0.2486, 0.4986, 0.1793], ["Si", 0.7486, 0.9986, 0.1793], ["Si", 0.7486, 0.4986, 0.1793], ["Ge", 0.0014, 0.2514, 0.1793], ["Ge", 0.0014, 0.7514, 0.1793], ["Ge", 0.5014, 0.2514, 0.1793], ["Ge", 0.5014, 0.7514, 0.1793], ["Ge", 0.1264, 0.1236, 0.1344], ["Ge", 0.3736, 0.3764, 0.1344], ["Ge", 0.1264, 0.6236, 0.1344], ["Ge", 0.3736, 0.8764, 0.1344], ["Ge", 0.6264, 0.1236, 0.1344], ["Ge", 0.8736, 0.3764, 0.1344], ["Ge", 0.6264, 0.6236, 0.1344], ["Ge", 0.8736, 0.8764, 0.1344], ["Ge", 0.0079, 0.9884, 0.0901], ["Ge", 0.2492, 0.2434, 0.089], ["Ge", 0.9987, 0.4996, 0.0869], ["Ge", 0.2491, 0.7546, 0.0864], ["Ge", 0.5136, 0.9886, 0.0884], ["Ge", 0.7347, 0.2595, 0.0882], ["Ge", 0.5052, 0.494, 0.088], ["Ge", 0.7544, 0.7513, 0.087], ["Ge", 0.3849, 0.1143, 0.0484], ["Ge", 0.3775, 0.6207, 0.0446], ["Ge", 0.8808, 0.1327, 0.058], ["Ge", 0.8746, 0.6258, 0.0386], ["Si", 0.1207, 0.3666, 0.0456], ["Si", 0.1333, 0.8882, 0.0399], ["Si", 0.6309, 0.3839, 0.0355], ["Si", 0.6404, 0.876, 0.0385], ["Si", 0.2714, 0.0083, 0.9983], ["Si", 0.2747, 0.4643, 0.0086], ["Si", 0.7498, 0.9425, 0.9737], ["Si", 0.7187, 0.5445, 0.9932], ["Ge", 0.9685, 0.2477, 0.0033], ["Ge", 0.9884, 0.779, 0.9983], ["Ge", 0.481, 0.2554, 0.0012], ["Ge", 0.5536, 0.6966, 0.0063], ["Si", 0.7553, 0.5194, 0.8052], ["O", 0.4722, 0.5002, 0.7591], ["O", 0.3745, 0.3709, 0.9937], ["O", 0.4161, 0.2276, 0.611], ["O", 0.0146, 0.2713, 0.6218], ["Si", 0.0673, 0.7704, 0.5879], ["O", 0.5985, 0.0775, 0.889], ["O", 0.1264, 0.715, 0.7141], ["Si", 0.0316, 0.7852, 0.6834], ["O", 0.8023, 0.5196, 0.855], ["Si", 0.3332, 0.3416, 0.8546], ["O", 0.9266, 0.9929, 0.7442], ["Si", 0.5862, 0.7871, 0.9108], ["O", 0.152, 0.0731, 0.7433], ["O", 0.3509, 0.9115, 0.6323], ["O", 0.1531, 0.0942, 0.8976], ["O", 0.1568, 0.8845, 0.5878], ["O", 0.8137, 0.2524, 0.724], ["O", 0.015, 0.9903, 0.5033], ["O", 0.5324, 0.9261, 0.6809], ["Si", 0.6882, 0.8649, 0.5301], ["Si", 0.5442, 0.205, 0.905], ["Al", 0.8188, 0.9, 0.7226], ["Si", 0.5543, 0.3873, 0.7704], ["O", 0.6149, 0.2751, 0.5745], ["O", 0.43, 0.4238, 0.5688], ["O", 0.8813, 0.8917, 0.9833], ["O", 0.5776, 0.9376, 0.5086], ["O", 0.0361, 0.2422, 0.538], ["O", 0.6211, 0.3641, 0.7252], ["O", 0.5017, 0.7328, 0.9527], ["O", 0.7697, 0.0819, 0.8314], ["O", 0.894, 0.7855, 0.6969], ["O", 0.7507, 0.0243, 0.6872], ["O", 0.9921, 0.3721, 0.7022], ["Si", 0.9366, 0.9568, 0.5455], ["O", 0.3302, 0.9109, 0.9683], ["O", 0.189, 0.2654, 0.6799], ["Si", 0.5011, 0.1247, 0.7744], ["O", 0.8694, 0.1847, 0.8975], ["Si", 0.2534, 0.6896, 0.5351], ["O", 0.3394, 0.7553, 0.5694], ["O", 0.628, 0.1946, 0.6717], ["O", 0.2533, 0.8678, 0.7626], ["O", 0.6675, 0.8712, 0.8414], ["O", 0.9217, 0.3913, 0.4618], ["Si", 0.1798, 0.4466, 0.9214], ["O", 0.6831, 0.871, 0.9358], ["O", 0.7116, 0.859, 0.7585], ["O", 0.7721, 0.4323, 0.5907], ["O", 0.2346, 0.1423, 0.5094], ["Si", 0.7399, 0.7928, 0.8026], ["O", 0.6567, 0.8144, 0.5772], ["O", 0.4823, 0.2668, 0.7831], ["O", 0.797, 0.4606, 0.6775], ["O", 0.8656, 0.7089, 0.9016], ["O", 0.3078, 0.4256, 0.641], ["Si", 0.151, 0.1276, 0.847], ["O", 0.649, 0.4205, 0.8064], ["O", 0.0982, 0.6049, 0.4618], ["O", 0.6416, 0.1452, 0.4525], ["O", 0.2665, 0.705, 0.9158], ["Si", 0.5199, 0.1723, 0.5799], ["O", 0.8456, 0.3023, 0.9722], ["O", 0.0431, 0.7269, 0.6358], ["O", 0.2652, 0.4375, 0.7295], ["O", 0.9517, 0.8219, 0.5635], ["O", 0.2378, 0.7765, 0.4939], ["Si", 0.5574, 0.3241, 0.6812], ["Si", 0.8928, 0.0854, 0.86], ["Al", 0.6127, 0.0306, 0.6539], ["O", 0.2071, 0.5103, 0.9669], ["O", 0.7428, 0.3395, 0.5092], ["Al", 0.9349, 0.8111, 0.8665], ["O", 0.4633, 0.1594, 0.5322], ["O", 0.7957, 0.9615, 0.5334], ["O", 0.0631, 0.7253, 0.9543], ["Si", 0.0468, 0.2655, 0.6725], ["O", 0.5241, 0.4857, 0.4932], ["O", 0.1981, 0.3571, 0.4892], ["Si", 0.7207, 0.1512, 0.7125], ["Si", 0.1325, 0.1711, 0.9398], ["O", 0.457, 0.2722, 0.8701], ["O", 0.0107, 0.1345, 0.8339], ["O", 0.3572, 0.7626, 0.6989], ["O", 0.5013, 0.7324, 0.6349], ["O", 0.9975, 0.138, 0.6857], ["O", 0.9773, 0.0507, 0.5825], ["O", 0.0146, 0.1361, 0.9667], ["O", 0.6646, 0.2771, 0.92], ["O", 0.5443, 0.6196, 0.5607], ["Si", 0.8559, 0.3944, 0.7191], ["Si", 0.293, 0.3602, 0.6874], ["O", 0.3282, 0.5752, 0.5203], ["O", 0.3013, 0.42, 0.8963], ["Si", 0.3596, 0.075, 0.5143], ["Si", 0.2995, 0.8856, 0.5858], ["Si", 0.2547, 0.7464, 0.7353], ["O", 0.8767, 0.7915, 0.8158], ["O", 0.7015, 0.6512, 0.7967], ["Si", 0.7716, 0.6056, 0.8963], ["O", 0.7176, 0.7525, 0.4983], ["O", 0.2292, 0.3091, 0.5719], ["Si", 0.1738, 0.2645, 0.5275], ["Si", 0.3438, 0.3493, 0.5988], ["O", 0.5312, 0.0468, 0.8152], ["O", 0.4221, 0.2958, 0.6936], ["O", 0.7548, 0.5335, 0.9429], ["O", 0.8393, 0.4685, 0.7641], ["Si", 0.6446, 0.0156, 0.8443], ["O", 0.6986, 0.6239, 0.6258], ["O", 0.5887, 0.4202, 0.6453], ["O", 0.4725, 0.8514, 0.8905], ["O", 0.8307, 0.2147, 0.5737], ["O", 0.4034, 0.0412, 0.4639], ["Si", 0.5984, 0.6974, 0.5995], ["O", 0.0975, 0.5454, 0.899], ["O", 0.5753, 0.0557, 0.6017], ["O", 0.226, 0.0307, 0.8204], ["O", 0.2353, 0.1306, 0.9733], ["O", 0.8945, 0.8467, 0.4501], ["O", 0.3439, 0.9735, 0.5489], ["O", 0.38, 0.0701, 0.7553], ["O", 0.1234, 0.3144, 0.9316], ["Si", 0.7184, 0.4846, 0.635], ["Si", 0.0387, 0.0293, 0.7157], ["O", 0.2865, 0.6398, 0.7686], ["Si", 0.2552, 0.0086, 0.7704], ["O", 0.7521, 0.0864, 0.9651], ["Si", 0.1259, 0.6894, 0.9086], ["Si", 0.3316, 0.5046, 0.7694], ["Si", 0.7425, 0.3193, 0.5598], ["O", 0.3263, 0.4368, 0.8153], ["O", 0.9135, 0.9593, 0.8816], ["Si", 0.7843, 0.2102, 0.9375], ["Si", 0.9696, 0.195, 0.5809], ["Al", 0.3681, 0.8084, 0.9292], ["O", 0.0823, 0.7709, 0.8704], ["O", 0.1284, 0.6644, 0.5596], ["O", 0.2259, 0.2508, 0.8429], ["O", 0.0798, 0.9225, 0.6837], ["O", 0.6235, 0.117, 0.7472], ["O", 0.6406, 0.6681, 0.8898], ["Si", 0.4359, 0.8324, 0.6637], ["O", 0.4749, 0.1866, 0.9502], ["Si", 0.4582, 0.5288, 0.5362]]}, "definitions": "The barrier for holes is the channel's valence edge less the insulator's, and that for electrons is the insulator's conduction edge less the channel's. By our own rule, the glass's valence edge passes over one filled level for every 20 anions, which in oxides usually puts it 0.2 to 0.7 eV under the highest, and with nitrogen can put it further. Its conduction edge passes over up to as many empty levels that are spread over fewer than ten atoms.", "run_times": ["r²SCAN and HSE06 on the channel's crystal in our DFT code (8 atoms): 227 s on 16 vCPUs (AMD EPYC).", "melt, quench and vibrations of the glass with PET-MAD, 6 runs (118 atoms): 2,426 to 2,746 s each on 4 vCPUs (AMD EPYC).", "r²SCAN relaxation of the glass in our DFT code, 6 runs (118 atoms): 82 to 181 s each on 16 vCPUs (AMD EPYC, Intel Xeon).", "levels of the glass in our DFT code, once with HSE06 and twice with dielectric-dependent PBE0, 6 runs (118 atoms): 219 to 574 s each on 16 vCPUs (AMD EPYC, Intel Xeon).", "melt and quench of the insulator on the channel with PET-MAD, 10 runs (234 atoms): 566 to 1,296 s each on 16 vCPUs (AMD EPYC, Intel Xeon).", "r²SCAN relaxation of the stack in our DFT code, 10 runs (234 atoms): 288 to 669 s each on 16 vCPUs (AMD EPYC, Intel Xeon)."]}